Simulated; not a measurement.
{"series": "Capture at the levels of F_O–v_Zn in wurtzite ZnO", "what_changes": "the charge", "about": "These values are gathered from the members' own records, and the series may have further members that aren't given here. A pair of members is compared in the methods that have both. The methods disagree on it if two put it in opposite orders, each by more than any stated margin, and it's otherwise too close to tell if one is within that margin. Signs are counted likewise. A percentage is null where the mean size is within the margin. Agreement between methods doesn't show that they're right.", "quantities": [{"quantity": "the level above the valence band, in eV", "methods_and_checks": ["DFT, in supercells of 120 to 224 sites, with the screened hybrid HSE06, r²SCAN with 1/ε∞ of exact exchange (DD-r²SCAN), the middle-range hybrid HISS and plain r²SCAN. Each has its own band edges and its own curves, along the line between the two charges' minima. A small v is a vacancy. HSE06's levels passed their lab check, missing 55 measured ones, mostly in Si, Ge and GaN, by 0.13 eV on average (10% of the gap), while HISS's and r²SCAN's failed it. HSE06's differences within a host missed by 0.14 eV, nearly their own mean size, its only three in oxides were about 0.4 eV too shallow, and no gate oxide or silicon nitride was checked."], "members": [{"member": "(+1/0)", "note": "Its own record has further notes. It's outside the gap in r²SCAN.", "HSE06": 0.37, "DD-r²SCAN": 0.89, "HISS": 0.9, "r²SCAN": -0.13}, {"member": "(0/-1)", "HSE06": 0.77, "DD-r²SCAN": 1.27, "HISS": 1.28, "r²SCAN": 0.27}], "agreement": {"margin": 0.03, "all methods": {"on_each_pair's_order": {"disagree": 0}}, "DD-r²SCAN against HSE06": {"on_each_member's_sign": {"agree": 2, "disagree": 0}, "on_each_pair's_order": {"disagree": 0}, "mean_difference": 0.51, "mean_absolute_difference_as_percent_of_the_mean_size": 89.5, "mean_absolute_difference_in_changes_between_members_as_percent_of_their_mean_size": 5.0}, "HISS against HSE06": {"on_each_member's_sign": {"agree": 2, "disagree": 0}, "on_each_pair's_order": {"disagree": 0}, "mean_difference": 0.52, "mean_absolute_difference_as_percent_of_the_mean_size": 91.2, "mean_absolute_difference_in_changes_between_members_as_percent_of_their_mean_size": 5.0}, "r²SCAN against HSE06": {"on_each_pair's_order": {"disagree": 0}, "mean_difference": -0.5, "mean_absolute_difference_as_percent_of_the_mean_size": 87.7, "mean_absolute_difference_in_changes_between_members_as_percent_of_their_mean_size": 0.0}}}, {"quantity": "the mean of the two charges' relaxation energies, in eV", "methods_and_checks": ["DFT, in supercells of 120 to 224 sites, with the screened hybrid HSE06, r²SCAN with 1/ε∞ of exact exchange (DD-r²SCAN), the middle-range hybrid HISS and plain r²SCAN. Each has its own band edges and its own curves, along the line between the two charges' minima. A small v is a vacancy. These missed their lab check: 20 in HSE06, mostly in GaN, were too large by 0.17 eV on average (53% of their mean), as an offset and not a factor, though changes within a host were good to 28%."], "members": [{"member": "(+1/0)", "note": "Its own record has further notes.", "HSE06": 0.64, "DD-r²SCAN": 0.86, "HISS": 1.01}, {"member": "(0/-1)", "HSE06": 0.7, "DD-r²SCAN": 0.86, "r²SCAN": 0.27}]}, {"quantity": "the classical barrier to capturing an electron, in eV, where the level is in the gap and the curves give one under 2.5", "methods_and_checks": ["DFT, in supercells of 120 to 224 sites, with the screened hybrid HSE06, r²SCAN with 1/ε∞ of exact exchange (DD-r²SCAN), the middle-range hybrid HISS and plain r²SCAN. Each has its own band edges and its own curves, along the line between the two charges' minima. A small v is a vacancy. These missed their lab check: half of 16 in HSE06 were 0.12 to 2.3 eV where the measured activation energy is under 0.09, so a high one doesn't show that the real capture is slow."], "members": [{"member": "(+1/0)", "note": "Its own record has further notes. HSE06's is 0.6 to 1.1, by where the extension begins. DD-r²SCAN's and HISS's rest on an extended curve. In HSE06 the range of the electron's barrier includes an extension from a point at which two orbitals seem to mix, which tends to be too high."}, {"member": "(0/-1)"}]}, {"quantity": "the classical barrier to capturing a hole, in eV, where the level is in the gap and the curves give one under 2.5", "methods_and_checks": ["DFT, in supercells of 120 to 224 sites, with the screened hybrid HSE06, r²SCAN with 1/ε∞ of exact exchange (DD-r²SCAN), the middle-range hybrid HISS and plain r²SCAN. Each has its own band edges and its own curves, along the line between the two charges' minima. A small v is a vacancy. These missed their lab check: half of 16 in HSE06 were 0.12 to 2.3 eV where the measured activation energy is under 0.09, so a high one doesn't show that the real capture is slow."], "members": [{"member": "(+1/0)", "note": "Its own record has further notes. DD-r²SCAN's rests on an extended curve.", "HSE06": 0.02, "DD-r²SCAN": 0.0, "HISS": 0.0}, {"member": "(0/-1)", "note": "HSE06's, DD-r²SCAN's and HISS's rest on an extended curve.", "HSE06": 0.04, "DD-r²SCAN": 0.09, "HISS": 0.05, "r²SCAN": 0.0}], "agreement": {"margin": 0.03, "all methods": {"on_each_member's_sign": {"agree": 0, "disagree": 0, "too_close_to_tell": 2}, "on_each_pair's_order": {"agree": 0, "disagree": 0}}, "DD-r²SCAN against HSE06": {"on_each_member's_sign": {"disagree": 0}, "on_each_pair's_order": {"agree": 0, "disagree": 0}, "mean_difference": 0.015, "mean_absolute_difference_as_percent_of_the_mean_size": null, "mean_absolute_difference_in_changes_between_members_as_percent_of_their_mean_size": null}, "HISS against HSE06": {"on_each_member's_sign": {"disagree": 0}, "on_each_pair's_order": {"agree": 0, "disagree": 0}, "mean_difference": -0.005, "mean_absolute_difference_as_percent_of_the_mean_size": null, "mean_absolute_difference_in_changes_between_members_as_percent_of_their_mean_size": null}}}]}